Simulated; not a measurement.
{"formula": "Tb2Te4O11", "space_group": "C2/c", "property": "relaxed structure and formation energy", "method": {"name": "r²SCAN", "program": "our DFT code", "known_error": "On compounds of trivalent lanthanides with 4f in the core in our tests, it missed measured volumes by 1.5% and five formation enthalpies by 0.1 eV per atom on average. Its competing phases and elements may have used any of our builds. Put on one zero, their energies agreed within 0.13 meV per atom in nine of ten, but about one magnetic run in fifty ended in another state."}, "notes": ["A learned potential took the relaxation's first steps, and DFT finished it. No distortion of lower symmetry was looked for, except any that an order of spins or orbitals brings, so the crystal may be unstable against one.", "The values with spin–orbit coupling rest on a further run, with no atom moved. All the others leave it out. In our tests on six compounds, our DFT code and VASP differed by 0.01 eV per atom on average in the coupling's effect on the formation energy.", "The hull is built from a list of measured and predicted phases of these elements, in the same method. Most of those were relaxed by a learned potential and then loosely by DFT, which in a few left the potential's cell as it was.", "A label such as Te1 counts that element's sites, in the structure's order.", "Our list of phases has no other structure of this formula, so none was compared.", "Tb is calculated as trivalent, with its 4f electrons held in the core, so their moment and levels are left out. Its PAW file is pslibrary's, regenerated with an added f projector that was set by agreement with VASP.", "Holding 4f in the core leaves false steps in formation energy from one lanthanide to the next. In our tests against measurement, and relative to La₂O₃, the sesquioxides in plain r²SCAN are bound too weakly by 0.4 eV for each Pr, 0.25 for Nd and 0.1 for Sm, and too strongly by up to 0.1 for Tb to Er and 0.2 for Tm. Gd's and Lu's, with 4f in the valence, are 0.15 and 0.2 too weak on that scale. The steps are smaller in alloys. The energy above the hull mostly cancels these steps. A frozen 4f shell overstates the lanthanides' contraction. In our r²SCAN tests against measured cells, insulators' volumes were typically 2% too large with Pr or Nd and 1 to 2% too small with Dy to Tm, against 0.5% too large with Y, La or Lu. Tb's filled 4f level can really lie above the anions' bands, and narrow the gap greatly. Tb₂O₃'s measured optical gap is 3.8 eV (quoted by Gillen et al., arXiv:1208.0503), while in our test HSE06 gave 5.1 with Tb's 4f shell frozen.", "The gap in r²SCAN is usually too narrow, unless a real 4f level lies inside it.", "Its values with spin–orbit coupling are our DFT code's without it, plus the changes that VASP finds in r²SCAN, since our DFT code can't add it with our PAW files that hold 4f electrons in the core."], "structure": {"cell": {"a": 12.424, "b": 5.141, "c": 16.164, "beta": 105.66}, "sites": [["Tb", "8f", 0.1183, 0.2478, 0.0365], ["Te", "8f", 0.1208, 0.2213, 0.6987], ["Te", "8f", 0.1291, 0.2192, 0.3743], ["O", "4e", 0, 0.6516, 0.25], ["O", "8f", 0.0239, 0.0836, 0.5961], ["O", "8f", 0.0707, 0.3884, 0.4551], ["O", "8f", 0.1466, 0.4447, 0.1676], ["O", "8f", 0.2079, 0.0444, 0.9461], ["O", "8f", 0.2468, 0.0642, 0.6261]], "relaxed_in": "r²SCAN", "before_relaxation": {"source": "a measured one from the Crystallography Open Database", "space_group": "C2/c", "cell": {"a": 12.456, "b": 5.133, "c": 16.099, "beta": 106.1}, "sites": [["Tb", "8f", 0.1191, 0.2467, 0.0371], ["Te", "8f", 0.1213, 0.2255, 0.7008], ["Te", "8f", 0.1282, 0.222, 0.3729], ["O", "4e", 0, 0.645, 0.25], ["O", "8f", 0.0249, 0.0877, 0.5975], ["O", "8f", 0.0701, 0.388, 0.4541], ["O", "8f", 0.1486, 0.4413, 0.1703], ["O", "8f", 0.2074, 0.043, 0.9455], ["O", "8f", 0.2491, 0.0615, 0.6287]]}}, "values": {"formation_energy_eV_per_atom": -2.005, "energy_above_hull_meV_per_atom": 0, "band_gap_eV": 3.81, "gap_is_direct": false, "least_direct_gap_eV": 3.95, "density_g_per_cm3": 6.71, "volume_Å3_per_atom": 14.62, "magnetic_order_without_4f_moments": "none", "formation_energy_with_spin_orbit_eV_per_atom": -1.991, "band_gap_with_spin_orbit_eV": 3.78, "least_direct_gap_with_spin_orbit_eV": 3.92, "dimensions_of_bonding": 3, "is_polar": false, "nearest_neighbours_Å": {"Te–O": 1.84, "Tb–O": 2.27}, "neighbours": {"Tb": "8 O at 2.27 to 2.53 Å", "Te1": "4 O (3 at 1.84 to 2.01 and 1 at 2.34 Å)", "Te2": "3 O (1 at 1.87, 1 at 1.88 and 1 at 1.90 Å) [TeO₃ trigonal pyramid]", "O1": "2 Te at 2.01 Å (142° apart)", "O2, O3 and O5": "1 Te at 1.87 to 1.90 Å and 2 Tb at 2.27 to 2.53 Å", "O4": "1 Te at 1.84 Å and 1 Tb at 2.29 Å", "O6": "2 Te at 1.90 and 2.34 Å and 1 Tb at 2.44 Å"}, "shortest_distances_of_other_pairs_Å": {"Tb–Tb": 3.77}, "lowest_mixture_of_other_formulas": [{"formula": "Tb2Te5O13", "space_group": "P-1", "share_of_atoms": 0.84, "formation_energy_eV_per_atom": -1.863, "structure_is_by_analogy": true}, {"formula": "Tb2TeO6", "space_group": "P2_12_12_1", "share_of_atoms": 0.151, "formation_energy_eV_per_atom": -2.801, "structure_is_by_analogy": true}, {"formula": "Te", "share_of_atoms": 0.008}], "energy_above_that_mixture_meV_per_atom": -16}, "measured": ["Measured at an unlisted temperature: a = 12.456 Å, b = 5.133 Å, c = 16.099 Å and β = 106.10° (Zeitschrift für Naturforschung B 59, 881, 2004; COD 7222548). The relaxed volume is 0.5% larger. In the measured cell, the relaxed fractional coordinates put every atom within 0.05 Å of its measured place.", "Measured: volume 14.54 Å³/atom (diffraction)."], "notes_on_the_results": {"notes": ["Through its 8 O, Tb shares edges with 3 Tb and 1 Te, and corners with 7 Te. Through its 4 O, Te1 shares an edge with 1 Tb, and corners with 2 Tb and 2 Te (Te–O–Te 117 to 142°). Through its 3 O, Te2 shares corners with 5 Tb and 1 Te (Te–O–Te 117°).", "The formation energy is relative to hcp Tb (taken without spin, though weak 5d moments would lower that metal by about 20 meV per atom in r²SCAN with 4f frozen), trigonal Te and O₂ molecules.", "The relaxed crystal is itself among the listed phases, one from the Materials Project, and the Materials Project or the COD lists a sample in its space group.", "No moments survive from a start with parallel spins.", "The band gap is indirect, from Γ to a point near k = (1, 0.4, 0). The least direct gap lies at a point near k = (1, 0.4, 0). Here k is in the reciprocal axes of the conventional cell.", "In VASP's r²SCAN, the gap with spin–orbit coupling is 3.77 eV, against 3.80 eV without it."]}, "run_times": {"relaxation_and_ground_state": ["The learned potential PET-OMat, first guess at the structure, which DFT may not use (34 atoms): 11 s on 4 vCPUs (Intel Xeon).", "Our DFT code, r²SCAN single point, 2 runs (34 atoms): 13 s (25 k-points, spin-polarised) and 19 s (108 k-points) on 16 vCPUs (AMD EPYC).", "Our DFT code, r²SCAN relaxation (34 atoms, 25 k-points, 8 steps): 19 s on 16 vCPUs (AMD EPYC).", "Our DFT code, r²SCAN single point with band energies, 2 runs (34 atoms, 25 k-points): 18 s (bands at 23 k-points) and 20 s (bands at 48 k-points) on 16 vCPUs (AMD EPYC)."]}}